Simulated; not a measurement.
{"formula": "Mn2ZnN", "space_group": "Cmcm", "property": "magnetocrystalline anisotropy and orbital moments", "method": {"name": "r²SCAN with spin–orbit coupling, in the projected form, by second variation, summed by tetrahedra, without the spins' canting", "program": "dft", "known_error": "On 20 ferromagnetic metals in our tests, given their measured structures and orders, it had the measured easy direction for 16 and the anisotropy constant within a factor of two for 10, but another order can reverse its sign. r²SCAN has no unique form for spins that can tilt. On 60 random magnets with small cells, in the DFT code but with smearing, older PAW data and coarser k-meshes, the spin–orbit part in its multicollinear form, which we trust less, differed from the projected form's by a median of 21%, and had the other sign for 6."}, "notes": ["The remaining notes are on the crystal's structure and ground state.", "r²SCAN can give a metal moments that are too large, or that the real one lacks, and can choose the wrong order.", "r²SCAN's large moments on Mn made several metals' volumes over 5% too large in our tests."], "structure": {"cell": {"a": 2.997, "b": 4.801, "c": 13.096}, "sites": [["Mn", "8f", 0, 0.3342, 0.0876], ["Zn", "4c", 0, 0.68, 0.25], ["N", "4a", 0, 0, 0]], "relaxed_in": "r²SCAN", "starting_structure": "a calculated one from the Open Quantum Materials Database"}, "values": {"anisotropy_constant_MJ_per_m3": 0.082, "anisotropy_energy_meV_per_magnetic_atom": 0.012, "easy_axis": "c", "hard_axis": "b", "direction_is_clear_of_the_k_point_error": true}, "ground_state": {"method": "r²SCAN", "program": "dft", "energy_above_hull_meV_per_atom": 16, "magnetic_order": "antiferromagnetic"}, "notes_on_the_results": {"notes": ["In the calculated order, spins are opposed in all of the Mn–Mn pairs at 2.79 Å and in all at 2.83 Å. The real crystal's pattern can be another.", "Spin–orbit coupling is added to the collinear state by second variation. In r²SCAN the spin moments within atomic spheres are Mn ±3.05, Zn ±0.04 μB.", "The easiest direction is c. Spins along a cost 0.0120 meV per magnetic atom more, and along b, the hardest, 0.1229. The barrier between the first two is K = 0.082 MJ/m³, to within about 0.002 from the k-points and how they are summed.", "In meV per magnetic atom, the energy along a less that along c is made of +0.0230 from spin–orbit coupling in second variation with smearing, +0.0005 from removing the smearing and −0.0115 from the dipolar fields between the atoms (without a sample's shape). Half the change in each element's spin–orbit energy is Mn +0.0068, Zn +0.0150, N +0.0008. That splits what two elements cause together equally between them, and would add up to the first part if second order were exact.", "Orbital moments projected on orthogonalised (Löwdin) atomic orbitals are all under 0.002 μB.", "The dipolar part is summed over the spin density of the run without spin–orbit coupling. It leaves out each atom's field on itself, taking an atom to be all the points that lie nearest to it. With touching spheres as the atoms, it would be −0.0096 meV per magnetic atom, in place of −0.0115.", "In its projected form, r²SCAN sees the spin density only along the direction that is being tested, so a tilt of the spins away from that direction has no exchange field. Symmetry lets the spins cant when they lie along some of these directions. The projected form leaves out the energy of that canting, which can exceed the whole anisotropy, and reverse its sign.", "The finest k-mesh has 2,352 points. The directions' energies are summed on it by tetrahedra, which have no smearing but converge more slowly with the k-mesh. The density, the spin and orbital moments and the elements' shares have a Gaussian smearing of 0.1 eV. The PAW data and the cutoff, of 561 eV, are the defaults of the DFT code.", "The anisotropy is for 0 K, and includes the dipolar energy. The anisotropy belongs to the distorted crystal, and can be quite different in space group P6_3/mmc, with which the relaxation began.", "The remaining notes are on the crystal's structure and ground state.", "The crystal's relaxation began in space group P6_3/mmc with 8 atoms in the primitive cell, and didn't keep that symmetry."]}, "run_times": {"this_property": ["r²SCAN single point (16 atoms, 294 k-points, spin-polarised): 17 s on 8 vCPUs (Intel Xeon).", "NumPy and SciPy, dipolar sum over the spin density: 3 s on 8 vCPUs (Intel Xeon).", "r²SCAN single point with force-theorem magnetic anisotropy, continued from the converged state (16 atoms, 294 k-points, 2,352-point k-mesh for the non-self-consistent bands, spin-polarised): 3.7 min on 8 vCPUs (Intel Xeon).", "Together these used 32 vCPU-minutes."]}}